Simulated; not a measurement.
{"property": "capture of carriers at a defect's level", "host": "wurtzite AlN", "formula": "AlN", "space_group": "P6_3mc", "defect": "Be on a site of Al next to Ga on a site of Al", "symbol": "Be_Al–Ga_Al", "level": "(0/-1)", "series": ["Capture at the levels of Be_Al–Ga_Al in wurtzite AlN", "Capture at the (0/-1) level of Be_Al in wurtzite AlN, alone and with a neighbouring defect", "Capture at the (0/-1) level of Ga_Al in wurtzite AlN, alone and with a neighbouring defect"], "method": "Every value is calculated by DFT, and not measured, in our plane-wave PAW DFT code. Each is under its method's name: the screened hybrid HSE06; DD-r²SCAN, which is r²SCAN with a share of 1/ε∞ = 0.236 of unscreened exact exchange; the middle-range hybrid HISS; or plain r²SCAN, whose gap is too narrow. The cell has 160 sites, on r²SCAN's lattice, with one mean-value k-point and smooth cutoffs centred on 480 eV (HSE06 and HISS) and 510 eV (DD-r²SCAN and r²SCAN). Each charge's start came from a search of many sites, shapes and spins in r²SCAN and HSE06, on an earlier build. HSE06 relaxed those starts. To find two states that a downhill path joins, one charge's structure is then given the other charge and relaxed. Each method relaxed both states at those spins, and followed each along the line through the minima, with closed shells kept unpolarised. Lower electronic states were searched for at both minima's structures, and not at the other points. The points take a looser SCF tolerance than the default, which moved a test's energy by under 0.2 meV. Where the carrier leaves its orbital on the defect, the difference of the two curves is extended as a straight line. Levels have Kumagai and Oba's correction (Phys. Rev. B 89, 195205), and count from that method's own band edges. The ions beyond the cell are added, as a second vibration that a point charge displaces, to the relaxation energies, Huang–Rhys factors, light, barriers and cross-sections. Cross-sections follow Alkauskas, Yan and Van de Walle (Phys. Rev. B 90, 075202), on each method's anharmonic curves. All take HSE06's electron–phonon coupling with the bands within 26 meV of the edge, uncorrected for the cell's charge, and a point charge's Sommerfeld factor at HSE06's harmonic mean mass. That analysis is by our own code. There is no spin–orbit coupling, dispersion term, vibrational entropy or narrowing of the gap by vibrations.", "lab_check": {"result": "This kind missed most of the marks that were set before it was compared with measurements. Only its levels passed. The figures are HSE06's, mostly for Si, Ge and GaN, and no gate oxide or silicon nitride was checked.", "levels": "Passed in HSE06 and DD-r²SCAN, and missed in the other two. 55 of 57 were found, and missed by 0.13 eV on average (10% of the gap), and by up to 0.67. DD-r²SCAN's missed by 0.13, HISS's by 0.18 and r²SCAN's by 0.28. Differences within a host missed by 0.14 eV, which is 90% of their mean size, though those over 0.2 eV had the right sign in 93% of pairs. The only three in oxides (Ga₂O₃ and ZnO) were all about 0.4 eV too shallow (34 to 71% of their depth). HSE06's gaps of GaN and AlN are 8% too narrow, and the other hybrids' 5 to 16% too wide. Oxides' gaps may be further off.", "relaxation_energies": "Missed. 20 were too large by 0.17 eV on average (53% of the measured mean), as an offset and not a factor, and the other hybrids' were larger still. In GaN about 0.07 eV of that comes from how the measured ones are defined. Changes within a host were good to 28%, and those over 0.1 eV had the right sign in 96% of pairs. Ten phonon energies were 37% too low, largely as they leave out the ions beyond the cell.", "light": "Missed. All 16 energies were too low, by 0.45 eV on average (17%; DD-r²SCAN's missed by 12% and HISS's by 11%) and by up to 1.3 in ZnO, though changes over 0.2 eV within a host all had the right sign. Ten widths in GaN were within 11% on average, but their order was unreliable.", "cross_sections": "Missed badly. 30 of 44 got a value. The 16 that release under three times their relaxation energy were off by a median factor of 10, and by up to 10⁵. The other 14 were off by a median factor of about 6,000, and by up to 10¹⁰ or more, nearly all too low, as were all 7 at attractive centres.", "barriers": "Missed. The cross-sections' own had a value for only 11, which missed by 0.02 eV on average, or as much as their size. Of the 16 classical barriers on the curves, 8 were under 0.1 eV, and the rest were 0.12 to 2.3 eV. So a high barrier or a small cross-section here doesn't show that the real capture is slow."}, "known_error": "A random sample, of 69 levels of 25 defects, was repeated in HSE06 in a cell about twice as large, at one k-point. In gaps over 2 eV the levels moved by 0.3% of the gap on average, the relaxation energies by 1.5% of their mean and the barriers by 5% of theirs. In narrower gaps those were 1.3%, 7% and 27%, the last mostly in a few cases. Cross-sections typically moved under twofold, but at worst by over 10⁵ (in Ge). By the later, fuller set of those repeats, about one in nine distances between the minima, and one in seven Huang–Rhys factors, moved by 10% or more. Searching 26 crossings in all coordinates changed their barriers by about 20% of their mean, and lowered 5 by over 0.1 eV. In a small cell, VASP's HSE06 repeated 172 sums of the two relaxation energies to 0.3% of their mean in the wider gaps, and to 0.5% in the narrower. In one more it ended in another electronic state, and was 55% higher. A barrier that rests on an extended curve is rough. Searching 61 defects again, with three times the random moves, found a lower state at 7 of their 183 stable charges (4%).", "definitions": "Q is the mass-weighted distance along the straight line from the higher charge's minimum (x = 0) to the lower's (x = 1). A charge's relaxation energy is its energy at the other's structure above its own minimum. Its phonon energy is from the cell's curvature along Q about that minimum, and its Huang–Rhys factor counts the phonons in its relaxation. A barrier on the curves is the least classical energy at which the two states meet, with the carrier at its band's edge. Tunnelling or a crossing off the line can make a real activation energy far lower, and a repulsive centre's field adds to it. Marcus's is (released − λ)²/4λ, for the mean relaxation energy λ, where the two are within twofold. A capture is inverted if it releases more than the final charge's relaxation energy. Light's energies are vertical ones, between the level and that band's edge. They're given where they lie in the gap and both charges keep the carrier on the defect, and don't show that it glows. A width is at half height, for a Gaussian. It takes one vibration along the line for all those in the cell, and so is narrower than they would give wherever soft and stiff ones both take part. A cross-section is for direct capture by many phonons alone, into one final structure, and is the coefficient over √(3kT/m), with the density-of-states mass. It leaves out capture through excited or hydrogen-like states, other vibrations, Auger capture and light, so a real one can be far larger. The carrier is taken to be in its band, though many oxides trap holes by themselves. A host's atom between the sites, with an empty site beside it, has sometimes just swung aside by about 1 Å, with its bonds whole. A small v is a vacancy.", "notes_with_values_in_HSE06_unless_they_name_another_method": ["Some of these results are doubtful; see the notes after them."], "band_gap_eV": {"HSE06": 5.59, "DD-r²SCAN": 6.65, "HISS": 6.62, "r²SCAN": 4.91}, "level_above_valence_band_eV": {"HSE06": 1.0, "DD-r²SCAN": 1.58, "HISS": 1.52, "r²SCAN": 0.51}, "distance_between_the_minima_u½Å": {"HSE06": 2.08, "DD-r²SCAN": 2.14, "HISS": 2.18, "r²SCAN": 1.92}, "longest_move_of_an_atom_Å": {"HSE06": 0.45, "DD-r²SCAN": 0.47, "HISS": 0.47, "r²SCAN": 0.42}, "part_of_each_relaxation_energy_from_ions_beyond_the_cell_eV": 0.2, "states": [{"charge": 0, "net_spin_μB": 1, "structure_in_HSE06": "One Ga lies on a 4-fold site of Al, with 4 N at 1.93 to 1.96 Å. One Be lies 0.42 Å from a 4-fold site of Al, with 3 N at 1.71 to 1.72 Å. Those two atoms are 3.10 Å apart.", "relaxation_is_a_rough_one_from_an_extended_curve_in": "HSE06, DD-r²SCAN and r²SCAN", "relaxation_energy_eV": {"HSE06": 1.03, "DD-r²SCAN": 1.29, "HISS": 1.38, "r²SCAN": 0.81}, "phonon_energy_meV": {"HSE06": 46, "DD-r²SCAN": 49, "HISS": 50, "r²SCAN": 43}, "Huang_Rhys_factor": {"HSE06": 20.0, "DD-r²SCAN": 24.0, "HISS": 26.0, "r²SCAN": 16.0}}, {"charge": -1, "net_spin_μB": 0, "structure_in_HSE06": "One Ga lies on a 4-fold site of Al, with 4 N at 1.92 to 1.96 Å. One Be lies on a 4-fold site of Al, with 4 N at 1.82 to 1.84 Å. Those two atoms are 3.06 Å apart.", "relaxation_energy_eV": {"HSE06": 1.28, "DD-r²SCAN": 1.34, "HISS": 1.38, "r²SCAN": 1.17}, "phonon_energy_meV": {"HSE06": 64, "DD-r²SCAN": 63, "HISS": 63, "r²SCAN": 64}, "Huang_Rhys_factor": {"HSE06": 19.0, "DD-r²SCAN": 20.0, "HISS": 21.0, "r²SCAN": 17.0}}], "electron_capture": {"reaction": "Be_Al–Ga_Al(0) + e⁻ → Be_Al–Ga_Al(-1)", "centre": "neutral", "energy_released_eV": {"HSE06": 4.59, "DD-r²SCAN": 5.07, "HISS": 5.1, "r²SCAN": 4.39}, "barrier_on_the_curves_eV": {"HSE06": "over 2.5", "DD-r²SCAN": "over 2.5", "HISS": "over 2.5", "r²SCAN": "over 2.5"}, "Marcus's_barrier_eV": {"HSE06": "over 2.5", "DD-r²SCAN": "over 2.5", "HISS": "over 2.5", "r²SCAN": "over 2.5"}, "emitted_light_eV": {"HSE06": 3.31, "DD-r²SCAN": 3.73, "HISS": 3.72, "r²SCAN": 3.22}, "its_width_at_0_K_eV": {"HSE06": 0.56, "DD-r²SCAN": 0.57, "HISS": 0.57, "r²SCAN": 0.56}, "absorbed_light_that_frees_the_carrier_eV": {"HISS": 6.48}, "doubts_on_the_cross_section": "In HSE06 the capture releases over three times its relaxation energy, where one vibration gives far too little, and other routes usually take over.", "direct_multiphonon_cross_section_at_300_K_cm²": {"HSE06": "under 1e-24", "DD-r²SCAN": "under 1e-24", "HISS": "under 1e-24", "r²SCAN": "under 1e-24"}, "in_HSE06": {"coupling_eV_per_u½Å": 0.0072, "coupling_taken_at": "Be_Al–Ga_Al(0)", "Sommerfeld_factor_at_300_K": 1.0}}, "hole_capture": {"reaction": "Be_Al–Ga_Al(-1) + h⁺ → Be_Al–Ga_Al(0)", "centre": "attractive", "energy_released_eV": {"HSE06": 1.0, "DD-r²SCAN": 1.58, "HISS": 1.52, "r²SCAN": 0.51}, "barrier_rests_on_an_extended_curve_in": "HSE06, DD-r²SCAN, HISS and r²SCAN", "barrier_on_the_curves_eV": {"HSE06": 0.0, "DD-r²SCAN": 0.03, "HISS": 0.0, "r²SCAN": 0.04}, "Marcus's_barrier_eV": {"HSE06": 0.01, "DD-r²SCAN": 0.01, "HISS": 0.0, "r²SCAN": 0.06}, "emitted_light_eV": {"HISS": 0.14}, "absorbed_light_that_frees_the_carrier_eV": {"HSE06": 2.28, "DD-r²SCAN": 2.92, "HISS": 2.9, "r²SCAN": 1.68}, "doubts_on_the_cross_section": "A value over 2.7e-14 cm² passes what s-wave scattering allows at 300 K, so it only shows that the capture is very fast.", "direct_multiphonon_cross_section_at_300_K_cm²": {"HSE06": 2.8e-12, "DD-r²SCAN": 1.4e-12, "HISS": 2.4e-12, "r²SCAN": 8.9e-13}, "its_range_among_the_hybrids_in_decades": 0.3, "in_HSE06": {"coupling_eV_per_u½Å": 0.12, "coupling_taken_at": "Be_Al–Ga_Al(0)", "Sommerfeld_factor_at_300_K": 16.0, "coefficient_at_300_K_cm³_per_s": 2.6e-05, "cross_section_cm²": {"150 K": 5.8e-12, "450 K": 1.7e-12}, "its_activation_energy_near_300_K_eV": -0.03}}, "agreement_between_methods": {"the_level_lies": {"in the gap's lower half": "HSE06, DD-r²SCAN, HISS and r²SCAN"}, "the_lower_barrier_on_the_curves_is": {"the hole's": "HSE06, DD-r²SCAN, HISS and r²SCAN"}, "the_electron's_capture_is": {"inverted": "HSE06, DD-r²SCAN, HISS and r²SCAN"}, "the_hole's_capture_is": {"not inverted": "HSE06 and r²SCAN", "inverted": "DD-r²SCAN and HISS"}, "range_of_λ_among_the_hybrids_as_percent_of_its_mean": 18}, "atoms_in_HSE06": {"orbital_that_takes_the_carrier": "By Löwdin's projections at x = 0.5 and one k-point, which can make like atoms differ, it has 59% on N7 (mostly p), and 4% on the half of the atoms that is furthest from the defect.", "bonds_and_near_distances_that_change_most_Å_from_0_to_-1": ["N7–Be1 2.577 → 1.833", "N3–Be1 1.719 → 1.842", "N2–Be1 1.713 → 1.831", "N1–Be1 1.707 → 1.816", "Al1–N3 1.907 → 1.878", "Al3–N8 1.900 → 1.927"], "columns": "atom | place at x = 0, in Å from the defect's middle | move to x = 1, in Å | moments at x = 0 and 1, in μB | Bader charges likewise", "nearest_atoms": ["Ga1 | -0.77 -1.33 0.21 | 0.00 0.01 0.01 | 0.00 0.00 | 1.68 1.67", "Be1 | 0.77 1.33 -0.21 | -0.01 0.00 0.45 | 0.02 0.00 | 1.72 1.72", "N1 | -0.72 0.51 -0.38 | -0.02 -0.01 0.02 | 0.02 0.00 | -2.27 -2.25", "N2 | 0.76 3.04 -0.37 | 0.00 0.03 0.02 | 0.02 0.00 | -2.48 -2.47", "N3 | 2.24 0.46 -0.37 | 0.02 -0.01 0.02 | 0.02 0.00 | -2.48 -2.47", "N4 | 0.80 -2.29 -0.40 | 0.00 0.00 0.00 | 0.00 0.00 | -2.28 -2.29", "N5 | -2.37 -2.28 -0.39 | -0.01 -0.01 0.00 | 0.00 0.00 | -2.29 -2.30", "N6 | -0.80 -1.38 2.17 | 0.00 0.00 0.01 | 0.00 0.00 | -2.30 -2.30", "N7 | 0.76 1.32 2.37 | 0.00 0.00 -0.29 | 0.66 0.00 | -1.81 -2.47", "Al1 | 2.31 0.42 -2.27 | -0.02 0.01 0.05 | 0.00 0.00 | 2.48 2.48", "Al2 | -0.84 0.40 2.73 | 0.08 0.04 -0.05 | 0.03 0.00 | 2.48 2.48", "Al3 | 0.76 3.17 2.71 | 0.00 -0.09 -0.05 | 0.03 0.00 | 2.48 2.48", "N8 | 0.76 3.12 4.61 | 0.00 -0.01 -0.02 | 0.04 0.00 | -2.46 -2.48"]}, "curves_in_HSE06": {"columns": "x | Q in u½Å | the cell's energy in eV above its own minimum, of Be_Al–Ga_Al(0) | of Be_Al–Ga_Al(-1). Brackets mark a point that the curve leaves out, as one charge's electrons are changing their state there or before it, and a dash one that wasn't obtained.", "points": ["-1.48 | -3.07 | 2.604 | 5.418", "-1.09 | -2.26 | 1.400 | 3.916", "-0.72 | -1.49 | 0.605 | 2.744", "-0.37 | -0.77 | 0.157 | 1.841", "0.00 | 0.00 | 0.000 | 1.081", "0.25 | 0.52 | 0.066 | 0.670", "0.50 | 1.04 | 0.247 | 0.340", "0.75 | 1.56 | 0.494 | 0.101", "1.00 | 2.08 | (0.722) | 0.000", "1.31 | 2.72 | (0.982) | 0.270", "1.44 | 3.00 | – | 0.647", "1.60 | 3.32 | – | 1.475", "1.73 | 3.60 | – | 2.692"]}, "host_crystal": {"primitive_cell_Å": ["3.1071 0.0000 0.0000", "-1.5536 2.6908 0.0000", "0.0000 0.0000 4.9789"], "supercell_matrix": [[-4, 0, 0], [1, -2, 2], [2, 5, 0]], "nearest_image_Å": 12.4, "means_over_directions_in_r²SCAN": {"optical_permittivity": 4.24, "static_permittivity": 8.23, "mean_longitudinal_optical_phonon_meV": 113}, "masses_of_one_band_and_valley_in_HSE06": {"electron": {"density_of_states": 0.3, "harmonic_mean": 0.3}, "hole": {"density_of_states": 1.6, "harmonic_mean": 0.64}}}, "notes_on_the_results": {"notes_with_values_in_HSE06_unless_they_name_another_method": ["In HISS the carrier changes its orbital on the defect between the minima. The curves keep to one orbital, so barriers beyond that change are less sure."]}, "run_times": ["HSE06 relaxation and search for lower electronic states in our DFT code, 3 runs (160 atoms): 20 to 25 s each on one H100.", "HSE06 in our DFT code: both charges' relaxations, the points of both curves, and the searches for lower electronic states (160 atoms): 139 s on one H100.", "HSE06 relaxation of the perfect supercell, and band edges in the primitive cell, in our DFT code (160 atoms): 16 s on one H200.", "HSE06 electron–phonon couplings with the band edges in our DFT code (160 atoms): 90 s on one H100.", "DD-r²SCAN in our DFT code: both charges' relaxations, the points of both curves, and the searches for lower electronic states (160 atoms): 153 s on one H100.", "DD-r²SCAN relaxation of the perfect supercell, and band edges in the primitive cell, in our DFT code (160 atoms): 17 s on one H200.", "HISS in our DFT code: both charges' relaxations, the points of both curves, and the searches for lower electronic states (160 atoms): 166 s on one H100.", "HISS relaxation of the perfect supercell, and band edges in the primitive cell, in our DFT code (160 atoms): 34 s on one H200.", "r²SCAN in our DFT code: both charges' relaxations, the points of both curves, and the searches for lower electronic states (160 atoms): 451 s on 32 vCPUs (AMD EPYC 9755).", "r²SCAN relaxation of the perfect supercell, and band edges in the primitive cell, in our DFT code (160 atoms): 12 s on one H200."]}